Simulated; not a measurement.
{"series": "insertion in a surface bond, as the crystal changes (reaction: SiCl₂(g) + Cl* → SiCl₃*; face: (111); cover of the other sites: Cl)", "what_changes": "the crystal", "about": "These values are gathered from the members' own records, and the series may have further members that aren't given here. A pair of members is compared in the methods that have both. The methods disagree on it if two put it in opposite orders, each by more than any stated margin, and it's otherwise too close to tell if one is within that margin. Signs are counted likewise. A percentage is null where the mean size is within the margin. Agreement between methods doesn't show that they're right.", "quantities": [{"quantity": "the barrier from the lowest earlier minimum on the surface to the saddle, in eV", "methods_and_checks": ["Plane-wave PAW DFT on slabs in the DFT code, with no zero-point terms. A learned potential proposed the structures, r²SCAN+rVV10 converged them, and any other method is a single point on those. This sort of step hasn't been checked against measurements. Where 17 of our saddles' energies from the gas were set against experiments, mostly for small molecules on silicon and metals, r²SCAN+rVV10 was off by 0.38 eV on average (70% of their mean size), and too low in 16. On the same structures the error was 0.30 eV (55%) in rev-vdW-DF2, 0.28 eV (51%) in RPBE. RPBE has no dispersion term, so can put a state that dispersion binds, as it does a large adsorbed molecule, far too high. The methods' agreement is therefore also counted without it. A value “on a cluster” is a hybrid's on the slab, corrected to the named method on a cluster that is cut from it, and so isn't independent of that hybrid's."], "members": [{"member": "Ge, at a surface Ge atom", "r²SCAN+rVV10": 0.43, "CCSD(T) on a cluster": 0.63, "HSE06-D3(BJ)": 0.4, "rev-vdW-DF2": 0.46, "RPBE": 1.02, "ωB97M-V on a cluster": 0.59}, {"member": "Si, at a surface Si atom", "r²SCAN+rVV10": 0.88, "CCSD(T) on a cluster": 1.12, "HSE06-D3(BJ)": 0.87, "rev-vdW-DF2": 0.94, "RPBE": 1.55, "ωB97M-V on a cluster": 1.11}], "agreement": {"margin": 0.03, "all methods but CCSD(T) on a cluster and RPBE and ωB97M-V on a cluster": {"on_each_member's_sign": {"agree": 2, "disagree": 0}, "on_each_pair's_order": {"agree": 1, "disagree": 0}}, "all methods": {"on_each_member's_sign": {"agree": 2, "disagree": 0}, "on_each_pair's_order": {"agree": 1, "disagree": 0}}, "HSE06-D3(BJ) against r²SCAN+rVV10": {"on_each_member's_sign": {"agree": 2, "disagree": 0}, "on_each_pair's_order": {"agree": 1, "disagree": 0}, "mean_difference": -0.02, "mean_absolute_difference_as_percent_of_the_mean_size": 3.1, "mean_absolute_difference_in_changes_between_members_as_percent_of_their_mean_size": 4.4}, "rev-vdW-DF2 against r²SCAN+rVV10": {"on_each_member's_sign": {"agree": 2, "disagree": 0}, "on_each_pair's_order": {"agree": 1, "disagree": 0}, "mean_difference": 0.045, "mean_absolute_difference_as_percent_of_the_mean_size": 6.9, "mean_absolute_difference_in_changes_between_members_as_percent_of_their_mean_size": 6.7}, "CCSD(T) on a cluster against r²SCAN+rVV10": {"on_each_member's_sign": {"agree": 2, "disagree": 0}, "on_each_pair's_order": {"agree": 1, "disagree": 0}, "mean_difference": 0.22, "mean_absolute_difference_as_percent_of_the_mean_size": 33.6, "mean_absolute_difference_in_changes_between_members_as_percent_of_their_mean_size": 8.9}, "RPBE against r²SCAN+rVV10": {"on_each_member's_sign": {"agree": 2, "disagree": 0}, "on_each_pair's_order": {"agree": 1, "disagree": 0}, "mean_difference": 0.63, "mean_absolute_difference_as_percent_of_the_mean_size": 96.2, "mean_absolute_difference_in_changes_between_members_as_percent_of_their_mean_size": 17.8}, "ωB97M-V on a cluster against r²SCAN+rVV10": {"on_each_member's_sign": {"agree": 2, "disagree": 0}, "on_each_pair's_order": {"agree": 1, "disagree": 0}, "mean_difference": 0.195, "mean_absolute_difference_as_percent_of_the_mean_size": 29.8, "mean_absolute_difference_in_changes_between_members_as_percent_of_their_mean_size": 15.6}}}, {"quantity": "the largest rise on the whole way from the reactants to the products, any desorption included, in eV", "methods_and_checks": ["Plane-wave PAW DFT on slabs in the DFT code, with no zero-point terms. A learned potential proposed the structures, r²SCAN+rVV10 converged them, and any other method is a single point on those. This sort of step hasn't been checked against measurements. Where 17 of our saddles' energies from the gas were set against experiments, mostly for small molecules on silicon and metals, r²SCAN+rVV10 was off by 0.38 eV on average (70% of their mean size), and too low in 16. On the same structures the error was 0.30 eV (55%) in rev-vdW-DF2, 0.28 eV (51%) in RPBE. RPBE has no dispersion term, so can put a state that dispersion binds, as it does a large adsorbed molecule, far too high. The methods' agreement is therefore also counted without it. A value “on a cluster” is a hybrid's on the slab, corrected to the named method on a cluster that is cut from it, and so isn't independent of that hybrid's."], "members": [{"member": "Ge, at a surface Ge atom", "r²SCAN+rVV10": 0.43, "CCSD(T) on a cluster": 0.63, "HSE06-D3(BJ)": 0.4, "rev-vdW-DF2": 0.46, "RPBE": 1.18, "ωB97M-V on a cluster": 0.59}, {"member": "Si, at a surface Si atom", "r²SCAN+rVV10": 0.88, "CCSD(T) on a cluster": 1.12, "HSE06-D3(BJ)": 0.87, "rev-vdW-DF2": 0.94, "RPBE": 1.7, "ωB97M-V on a cluster": 1.11}], "agreement": {"margin": 0.03, "all methods but CCSD(T) on a cluster and RPBE and ωB97M-V on a cluster": {"on_each_member's_sign": {"agree": 2, "disagree": 0}, "on_each_pair's_order": {"agree": 1, "disagree": 0}}, "all methods": {"on_each_member's_sign": {"agree": 2, "disagree": 0}, "on_each_pair's_order": {"agree": 1, "disagree": 0}}, "HSE06-D3(BJ) against r²SCAN+rVV10": {"on_each_member's_sign": {"agree": 2, "disagree": 0}, "on_each_pair's_order": {"agree": 1, "disagree": 0}, "mean_difference": -0.02, "mean_absolute_difference_as_percent_of_the_mean_size": 3.1, "mean_absolute_difference_in_changes_between_members_as_percent_of_their_mean_size": 4.4}, "rev-vdW-DF2 against r²SCAN+rVV10": {"on_each_member's_sign": {"agree": 2, "disagree": 0}, "on_each_pair's_order": {"agree": 1, "disagree": 0}, "mean_difference": 0.045, "mean_absolute_difference_as_percent_of_the_mean_size": 6.9, "mean_absolute_difference_in_changes_between_members_as_percent_of_their_mean_size": 6.7}, "CCSD(T) on a cluster against r²SCAN+rVV10": {"on_each_member's_sign": {"agree": 2, "disagree": 0}, "on_each_pair's_order": {"agree": 1, "disagree": 0}, "mean_difference": 0.22, "mean_absolute_difference_as_percent_of_the_mean_size": 33.6, "mean_absolute_difference_in_changes_between_members_as_percent_of_their_mean_size": 8.9}, "RPBE against r²SCAN+rVV10": {"on_each_member's_sign": {"agree": 2, "disagree": 0}, "on_each_pair's_order": {"agree": 1, "disagree": 0}, "mean_difference": 0.785, "mean_absolute_difference_as_percent_of_the_mean_size": 119.8, "mean_absolute_difference_in_changes_between_members_as_percent_of_their_mean_size": 15.6}, "ωB97M-V on a cluster against r²SCAN+rVV10": {"on_each_member's_sign": {"agree": 2, "disagree": 0}, "on_each_pair's_order": {"agree": 1, "disagree": 0}, "mean_difference": 0.195, "mean_absolute_difference_as_percent_of_the_mean_size": 29.8, "mean_absolute_difference_in_changes_between_members_as_percent_of_their_mean_size": 15.6}}}, {"quantity": "the saddle's energy from the gas, in eV", "methods_and_checks": ["Plane-wave PAW DFT on slabs in the DFT code, with no zero-point terms. A learned potential proposed the structures, r²SCAN+rVV10 converged them, and any other method is a single point on those. This sort of step hasn't been checked against measurements. Where 17 of our saddles' energies from the gas were set against experiments, mostly for small molecules on silicon and metals, r²SCAN+rVV10 was off by 0.38 eV on average (70% of their mean size), and too low in 16. On the same structures the error was 0.30 eV (55%) in rev-vdW-DF2, 0.28 eV (51%) in RPBE. RPBE has no dispersion term, so can put a state that dispersion binds, as it does a large adsorbed molecule, far too high. The methods' agreement is therefore also counted without it. A value “on a cluster” is a hybrid's on the slab, corrected to the named method on a cluster that is cut from it, and so isn't independent of that hybrid's."], "members": [{"member": "Ge, at a surface Ge atom", "r²SCAN+rVV10": 0.15, "CCSD(T) on a cluster": 0.3, "HSE06-D3(BJ)": 0.05, "rev-vdW-DF2": 0.21, "RPBE": 1.18, "ωB97M-V on a cluster": 0.26}, {"member": "Si, at a surface Si atom", "r²SCAN+rVV10": 0.61, "CCSD(T) on a cluster": 0.79, "HSE06-D3(BJ)": 0.51, "rev-vdW-DF2": 0.68, "RPBE": 1.7, "ωB97M-V on a cluster": 0.77}], "agreement": {"margin": 0.03, "all methods but CCSD(T) on a cluster and RPBE and ωB97M-V on a cluster": {"on_each_member's_sign": {"agree": 2, "disagree": 0}, "on_each_pair's_order": {"agree": 1, "disagree": 0}}, "all methods": {"on_each_member's_sign": {"agree": 2, "disagree": 0}, "on_each_pair's_order": {"agree": 1, "disagree": 0}}, "HSE06-D3(BJ) against r²SCAN+rVV10": {"on_each_member's_sign": {"agree": 2, "disagree": 0}, "on_each_pair's_order": {"agree": 1, "disagree": 0}, "mean_difference": -0.1, "mean_absolute_difference_as_percent_of_the_mean_size": 26.3, "mean_absolute_difference_in_changes_between_members_as_percent_of_their_mean_size": 0.0}, "rev-vdW-DF2 against r²SCAN+rVV10": {"on_each_member's_sign": {"agree": 2, "disagree": 0}, "on_each_pair's_order": {"agree": 1, "disagree": 0}, "mean_difference": 0.065, "mean_absolute_difference_as_percent_of_the_mean_size": 17.1, "mean_absolute_difference_in_changes_between_members_as_percent_of_their_mean_size": 2.2}, "CCSD(T) on a cluster against r²SCAN+rVV10": {"on_each_member's_sign": {"agree": 2, "disagree": 0}, "on_each_pair's_order": {"agree": 1, "disagree": 0}, "mean_difference": 0.165, "mean_absolute_difference_as_percent_of_the_mean_size": 43.4, "mean_absolute_difference_in_changes_between_members_as_percent_of_their_mean_size": 6.5}, "RPBE against r²SCAN+rVV10": {"on_each_member's_sign": {"agree": 2, "disagree": 0}, "on_each_pair's_order": {"agree": 1, "disagree": 0}, "mean_difference": 1.06, "mean_absolute_difference_as_percent_of_the_mean_size": 278.9, "mean_absolute_difference_in_changes_between_members_as_percent_of_their_mean_size": 13.0}, "ωB97M-V on a cluster against r²SCAN+rVV10": {"on_each_member's_sign": {"agree": 2, "disagree": 0}, "on_each_pair's_order": {"agree": 1, "disagree": 0}, "mean_difference": 0.135, "mean_absolute_difference_as_percent_of_the_mean_size": 35.5, "mean_absolute_difference_in_changes_between_members_as_percent_of_their_mean_size": 10.9}}}, {"quantity": "the adsorption energy, in eV", "methods_and_checks": ["Plane-wave PAW DFT on slabs in the DFT code, with no zero-point terms. A learned potential proposed the structures, r²SCAN+rVV10 converged them, and any other method is a single point on those. This sort of step hasn't been checked against measurements. Where 17 of our saddles' energies from the gas were set against experiments, mostly for small molecules on silicon and metals, r²SCAN+rVV10 was off by 0.38 eV on average (70% of their mean size), and too low in 16. On the same structures the error was 0.30 eV (55%) in rev-vdW-DF2, 0.28 eV (51%) in RPBE. RPBE has no dispersion term, so can put a state that dispersion binds, as it does a large adsorbed molecule, far too high. The methods' agreement is therefore also counted without it. A value “on a cluster” is a hybrid's on the slab, corrected to the named method on a cluster that is cut from it, and so isn't independent of that hybrid's."], "members": [{"member": "Ge, at a surface Ge atom", "r²SCAN+rVV10": -0.28, "CCSD(T) on a cluster": -0.33, "HSE06-D3(BJ)": -0.35, "rev-vdW-DF2": -0.24, "RPBE": 0.17, "ωB97M-V on a cluster": -0.33}, {"member": "Si, at a surface Si atom", "r²SCAN+rVV10": -0.28, "CCSD(T) on a cluster": -0.33, "HSE06-D3(BJ)": -0.35, "rev-vdW-DF2": -0.26, "RPBE": 0.15, "ωB97M-V on a cluster": -0.34}], "agreement": {"margin": 0.03, "all methods but CCSD(T) on a cluster and RPBE and ωB97M-V on a cluster": {"on_each_member's_sign": {"agree": 2, "disagree": 0}, "on_each_pair's_order": {"agree": 0, "disagree": 0, "too_close_to_tell": 1}}, "all methods": {"on_each_member's_sign": {"agree": 0, "disagree": 2}, "on_each_pair's_order": {"agree": 0, "disagree": 0, "too_close_to_tell": 1}}, "HSE06-D3(BJ) against r²SCAN+rVV10": {"on_each_member's_sign": {"agree": 2, "disagree": 0}, "on_each_pair's_order": {"agree": 0, "disagree": 0, "too_close_to_tell": 1}, "mean_difference": -0.07, "mean_absolute_difference_as_percent_of_the_mean_size": 25.0, "mean_absolute_difference_in_changes_between_members_as_percent_of_their_mean_size": null}, "rev-vdW-DF2 against r²SCAN+rVV10": {"on_each_member's_sign": {"agree": 2, "disagree": 0}, "on_each_pair's_order": {"agree": 0, "disagree": 0, "too_close_to_tell": 1}, "mean_difference": 0.03, "mean_absolute_difference_as_percent_of_the_mean_size": 10.7, "mean_absolute_difference_in_changes_between_members_as_percent_of_their_mean_size": null}, "CCSD(T) on a cluster against r²SCAN+rVV10": {"on_each_member's_sign": {"agree": 2, "disagree": 0}, "on_each_pair's_order": {"agree": 0, "disagree": 0, "too_close_to_tell": 1}, "mean_difference": -0.05, "mean_absolute_difference_as_percent_of_the_mean_size": 17.9, "mean_absolute_difference_in_changes_between_members_as_percent_of_their_mean_size": null}, "RPBE against r²SCAN+rVV10": {"on_each_member's_sign": {"agree": 0, "disagree": 2}, "on_each_pair's_order": {"agree": 0, "disagree": 0, "too_close_to_tell": 1}, "mean_difference": 0.44, "mean_absolute_difference_as_percent_of_the_mean_size": 157.1, "mean_absolute_difference_in_changes_between_members_as_percent_of_their_mean_size": null}, "ωB97M-V on a cluster against r²SCAN+rVV10": {"on_each_member's_sign": {"agree": 2, "disagree": 0}, "on_each_pair's_order": {"agree": 0, "disagree": 0, "too_close_to_tell": 1}, "mean_difference": -0.055, "mean_absolute_difference_as_percent_of_the_mean_size": 19.6, "mean_absolute_difference_in_changes_between_members_as_percent_of_their_mean_size": null}}}, {"quantity": "the reaction energy, in eV", "methods_and_checks": ["Plane-wave PAW DFT on slabs in the DFT code, with no zero-point terms. A learned potential proposed the structures, r²SCAN+rVV10 converged them, and any other method is a single point on those. This sort of step hasn't been checked against measurements. Where 17 of our saddles' energies from the gas were set against experiments, mostly for small molecules on silicon and metals, r²SCAN+rVV10 was off by 0.38 eV on average (70% of their mean size), and too low in 16. On the same structures the error was 0.30 eV (55%) in rev-vdW-DF2, 0.28 eV (51%) in RPBE. RPBE has no dispersion term, so can put a state that dispersion binds, as it does a large adsorbed molecule, far too high. The methods' agreement is therefore also counted without it. A value “on a cluster” is a hybrid's on the slab, corrected to the named method on a cluster that is cut from it, and so isn't independent of that hybrid's."], "members": [{"member": "Ge, at a surface Ge atom", "r²SCAN+rVV10": -1.69, "CCSD(T) on a cluster": -1.59, "HSE06-D3(BJ)": -1.73, "rev-vdW-DF2": -1.35, "RPBE": -0.37, "ωB97M-V on a cluster": -1.46}, {"member": "Si, at a surface Si atom", "r²SCAN+rVV10": -0.92, "CCSD(T) on a cluster": -0.83, "HSE06-D3(BJ)": -0.99, "rev-vdW-DF2": -0.62, "RPBE": 0.35, "ωB97M-V on a cluster": -0.67}], "agreement": {"margin": 0.03, "all methods but CCSD(T) on a cluster and RPBE and ωB97M-V on a cluster": {"on_each_member's_sign": {"agree": 2, "disagree": 0}, "on_each_pair's_order": {"agree": 1, "disagree": 0}}, "all methods": {"on_each_member's_sign": {"agree": 1, "disagree": 1}, "on_each_pair's_order": {"agree": 1, "disagree": 0}}, "HSE06-D3(BJ) against r²SCAN+rVV10": {"on_each_member's_sign": {"agree": 2, "disagree": 0}, "on_each_pair's_order": {"agree": 1, "disagree": 0}, "mean_difference": -0.055, "mean_absolute_difference_as_percent_of_the_mean_size": 4.2, "mean_absolute_difference_in_changes_between_members_as_percent_of_their_mean_size": 3.9}, "rev-vdW-DF2 against r²SCAN+rVV10": {"on_each_member's_sign": {"agree": 2, "disagree": 0}, "on_each_pair's_order": {"agree": 1, "disagree": 0}, "mean_difference": 0.32, "mean_absolute_difference_as_percent_of_the_mean_size": 24.5, "mean_absolute_difference_in_changes_between_members_as_percent_of_their_mean_size": 5.2}, "CCSD(T) on a cluster against r²SCAN+rVV10": {"on_each_member's_sign": {"agree": 2, "disagree": 0}, "on_each_pair's_order": {"agree": 1, "disagree": 0}, "mean_difference": 0.095, "mean_absolute_difference_as_percent_of_the_mean_size": 7.3, "mean_absolute_difference_in_changes_between_members_as_percent_of_their_mean_size": 1.3}, "RPBE against r²SCAN+rVV10": {"on_each_member's_sign": {"agree": 1, "disagree": 1}, "on_each_pair's_order": {"agree": 1, "disagree": 0}, "mean_difference": 1.29, "mean_absolute_difference_as_percent_of_the_mean_size": 99.2, "mean_absolute_difference_in_changes_between_members_as_percent_of_their_mean_size": 6.5}, "ωB97M-V on a cluster against r²SCAN+rVV10": {"on_each_member's_sign": {"agree": 2, "disagree": 0}, "on_each_pair's_order": {"agree": 1, "disagree": 0}, "mean_difference": 0.24, "mean_absolute_difference_as_percent_of_the_mean_size": 18.4, "mean_absolute_difference_in_changes_between_members_as_percent_of_their_mean_size": 2.6}}}]}